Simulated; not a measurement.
{"formula": "TiCrSb", "space_group": "Pnma", "property": "plasma frequency and Fermi velocity", "method": {"name": "r²SCAN", "program": "The DFT code and BoltzTraP2 26.3.1", "known_error": "In our tests on 28 metals, its plasma frequencies missed the measured ones by 13% in the median and were mostly too high, most of all in the magnets Fe and FeSn, at 1.7 and 2.6 times the measured."}, "notes": ["BoltzTraP2 interpolated the bands from 420 irreducible k-points. The sums over the Fermi surface are at 300 K, without spin–orbit coupling. The plasma frequency is Drude's, unscreened. All electrons are taken to have one mean free path λ, which isn't calculated. Correlations that make electrons heavier are left out.", "These are the figures of the magnetic order that is given, and can change much with that order.", "The remaining notes are on the crystal's structure and ground state.", "r²SCAN puts the magnetic metals Cr, Fe and Co too low in energy beside many of their compounds, so one that has been made can seem unstable, most of all where that element is among its competing phases.", "r²SCAN can give a metal moments that are too large, or that the real one lacks, and can choose the wrong order.", "r²SCAN's large moments on Cr made several metals' volumes over 5% too large in our tests."], "caution": "Some of these results are doubtful; see the notes after them.", "structure": {"cell": {"a": 6.694, "b": 4.008, "c": 8.18}, "sites": [["Ti", "4c", 0.0457, 0.25, 0.1861], ["Cr", "4c", 0.133, 0.25, 0.5591], ["Sb", "4c", 0.2404, 0.25, 0.8717]], "relaxed_in": "r²SCAN", "starting_structure": "a guess, made by putting other elements into a known structure and scaling its cell"}, "values": {"plasma_frequency_eV": 1.26, "rms_fermi_velocity_1e5_m_per_s": 2.14, "resistivity_times_mean_free_path_1e-16_ohm_m2": 70.6, "lowest_plasma_frequency_eV": 0.67, "highest_plasma_frequency_eV": 1.54, "resistivity_times_mean_free_path_along_best_axis_1e-16_ohm_m2": 47.4, "resistivity_times_mean_free_path_along_worst_axis_1e-16_ohm_m2": 199}, "ground_state": {"method": "r²SCAN", "program": "dft", "energy_above_hull_meV_per_atom": 115, "magnetic_order": "antiferromagnetic"}, "notes_on_the_results": {"notes": ["The plasma frequency is 1.54 eV along b, 1.40 along a and 0.67 along c, with a root mean square of 1.26. On their own k-mesh, these sums have 0.24 states per eV and atom at the Fermi level.", "The resistivity times λ is 47.4 × 10⁻¹⁶ Ω m² along b, 61.2 along a and 199 along c, with a harmonic mean of 70.6.", "In this method it has few carriers, whose number rests on a slight overlap of the bands, so these figures are only rough."]}, "run_times": {"this_property": ["r²SCAN single point with band energies, 5 runs (12 atoms, 400 k-points, spin-polarised): from 51 s (bands at 69 k-points) to 94 s (bands at 320 k-points) on 16 vCPUs (AMD EPYC), summing to 6.0 min.", "BoltzTraP2, band interpolation and Boltzmann transport, 3 runs (12 atoms, 16 bands): from 4 s (69 irreducible k-points) to 5 s (420 irreducible k-points) on 4 vCPUs (AMD EPYC), summing to 14 s.", "Together these used 96 vCPU-minutes."]}}